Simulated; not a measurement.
{"formula": "Ag3SnTe4", "space_group": "Pmn2_1", "property": "Mössbauer parameters", "of": {"nucleus": "119Sn"}, "method": {"name": "r²SCAN+rVV10", "program": "dft", "known_error": "In our tests its isomer shifts missed 27 measured ones by 0.12 mm/s on average, and its splittings were typically a quarter off, and too large for tin(II)."}, "notes": ["The parameters are for atoms at rest. Velocities are for the γ ray of 23.87 keV. The splitting has the sign of eQVzz, for the excited level's tabulated quadrupole moment Q of −132 mb (Stone, IAEA, INDC(NDS)-0833, 2021).", "The isomer shift is against CaSnO₃ or SnO₂, from the density at the nucleus by a straight line that is fitted to the measured shifts of 27 sites. How well it ranks similar crystals hasn't been tested.", "Spin–orbit coupling is left out, which can move the gradients at and beside Sn and Te. In our tests it moved some heavy elements' by next to nothing, and Bi's in Bi₂Se₃ by over half.", "Where the asymmetry is near 1, the signs and Vzz's axis say little."], "caution": "The crystal's structure or ground state is in some doubt; see the notes after the results.", "structure": {"cell": {"a": 8.823, "b": 7.759, "c": 7.495}, "sites": [["Ag", "2a", 0, 0.1604, 0], ["Ag", "4b", 0.2483, 0.3297, 0.4923], ["Sn", "2a", 0, 0.8343, 0.499], ["Te", "2a", 0, 0.1678, 0.634], ["Te", "2a", 0, 0.8303, 0.1272], ["Te", "4b", 0.2473, 0.3397, 0.1275]], "relaxed_in": "r²SCAN+rVV10", "starting_structure": "a calculated one from the Alexandria database"}, "values": {"sites": {"Sn": {"isomer_shift_mm_per_s": 1.96, "quadrupole_splitting_mm_per_s": -0.03, "Vzz_1e21_V_per_m2": 0.37, "asymmetry": 0.91, "Vzz_axis": "at 60° to its shortest bond (to Te)"}}}, "ground_state": {"method": "r²SCAN+rVV10", "program": "dft", "energy_above_hull_meV_per_atom": 51, "magnetic_order": "none"}, "notes_on_the_results": {"notes": ["By Löwdin's projections, Sn's valence shell holds 1.40 s and 2.25 p electrons, of which the p orbital along the axis of Vzz holds 0.75 electrons, and the two across it 0.75 each on average. These counts move charge from anions to cations, so they compare only between sites with like neighbours, and to about 0.03 electron. In our tests an imbalance of under 0.2 electron followed the gradient poorly. In a few test crystals an s electron was worth about +3.6 mm/s of shift, and a p electron −0.4.", "The remaining notes are on the crystal's structure and ground state.", "Another structure of this formula, one from Alexandria in space group I-42m, lies 6 meV per atom below the crystal."]}, "run_times": {"this_property": ["r²SCAN+rVV10 single point with electric field gradients, 2 runs (16 atoms): 22 s (200 k-points) and 66 s (360 k-points) on 16 vCPUs.", "r²SCAN+rVV10 single point (16 atoms, 200 k-points): 29 s on 16 vCPUs (AMD EPYC).", "Together these used 31 vCPU-minutes."]}}